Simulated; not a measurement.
{"formula": "La3Cu2Au", "space_group": "P-3m1", "property": "relaxed structure and formation energy", "method": {"name": "r²SCAN", "program": "our DFT code", "known_error": "On alloys and other crystals with few anions or none in our tests, it missed measured formation enthalpies by 0.05 eV per atom and volumes by 1.5% on average. Its competing phases and elements may have used any of our builds. Put on one zero, their energies agreed within 0.13 meV per atom in nine of ten, but about one magnetic run in fifty ended in another state."}, "notes": ["A learned potential took the relaxation's first steps, and DFT finished it. No distortion of lower symmetry was looked for, except any that an order of spins or orbitals brings, so the crystal may be unstable against one.", "The values with spin–orbit coupling rest on a further run, with no atom moved. All the others leave it out. In our tests on six compounds, our DFT code and VASP differed by 0.01 eV per atom on average in the coupling's effect on the formation energy.", "The hull is built from a list of measured and predicted phases of these elements, in the same method. Most of those were relaxed by a learned potential and then loosely by DFT, which in a few left the potential's cell as it was.", "In our tests the cohesive energies of 22 transition metals missed by 0.4 eV per atom on average, and a compound carries its elements' errors in proportion.", "The states at the Fermi level are averaged over about 0.1 eV.", "A label such as La1 counts that element's sites, in the structure's order.", "The formation energy is relative to double hcp La, fcc Cu and fcc Au.", "Our list of phases has no other structure of this formula, so none was compared."], "structure": {"cell": {"a": 5.216, "c": 6.453}, "sites": [["La", "1a", 0, 0, 0], ["La", "2d", "1/3", "2/3", 0.328], ["Cu", "2d", "1/3", "2/3", 0.8524], ["Au", "1b", 0, 0, 0.5]], "relaxed_in": "r²SCAN", "before_relaxation": {"source": "a calculated one from the Alexandria database", "space_group": "P-3m1", "cell": {"a": 5.253, "c": 6.42}, "sites": [["La", "1a", 0, 0, 0], ["La", "2d", "1/3", "2/3", 0.3285], ["Cu", "2d", "1/3", "2/3", 0.8493], ["Au", "1b", 0, 0, 0.5]]}}, "values": {"formation_energy_eV_per_atom": -0.35, "energy_above_hull_meV_per_atom": 63, "cohesive_energy_eV_per_atom": 4.18, "band_gap_eV": 0.0, "states_at_fermi_level_per_eV_per_atom": 0.73, "unenhanced_sommerfeld_coefficient_mJ_per_K2_per_mol_of_atoms": 1.73, "density_g_per_cm3": 8.09, "volume_Å3_per_atom": 25.34, "magnetic_order": "none", "formation_energy_with_spin_orbit_eV_per_atom": -0.36, "band_gap_with_spin_orbit_eV": 0.0, "states_at_fermi_level_with_spin_orbit_per_eV_per_atom": 0.73, "dimensions_of_bonding": 3, "is_polar": false, "nearest_neighbours_Å": {"La–Cu": 3.07, "La–Au": 3.21}, "neighbours": {"La1": "6 Cu at 3.16 Å, 2 Au at 3.23 Å and 6 La at 3.68 Å", "La2": "5 Cu (1 at 3.07, 3 at 3.23 and 1 at 3.38 Å), 3 Au at 3.21 Å and 6 La (3 at 3.68 and 3 at 3.74 Å)", "Cu": "8 La at 3.07 to 3.38 Å", "Au": "8 La (6 at 3.21 and 2 at 3.23 Å) [cube]"}, "shortest_distances_of_other_pairs_Å": {"Cu–Cu": 3.56, "Cu–Au": 3.77}, "lowest_mixture_of_other_formulas": [{"formula": "La2Au", "space_group": "Pnma", "share_of_atoms": 0.5, "formation_energy_eV_per_atom": -0.632, "structure_is_from": "the Materials Project"}, {"formula": "LaCu2", "space_group": "P6/mmm", "share_of_atoms": 0.5, "formation_energy_eV_per_atom": -0.195, "structure_is_from": "the Materials Project"}], "energy_above_that_mixture_meV_per_atom": 63}, "notes_on_the_results": {"notes": ["No lower state came from starting with parallel or opposed spins."]}, "run_times": {"relaxation_and_ground_state": ["The learned potential PET-MAD, first guess at the structure, which DFT may not use (6 atoms): 9 s on 4 vCPUs (AMD EPYC).", "Our DFT code, r²SCAN single point, 10 runs: from 10 s (6 atoms, 288 k-points, light settings) to 24 s (12 atoms, 144 k-points, spin-polarised, light settings) on 4 vCPUs (AMD EPYC), summing to 2.6 min.", "Our DFT code, r²SCAN single point, 2 runs (12 atoms, 144 k-points, spin-polarised, light settings): 15 to 21 s each on 16 vCPUs (AMD EPYC).", "Our DFT code, r²SCAN relaxation (6 atoms, 288 k-points, 6 steps): 26 s on 4 vCPUs (AMD EPYC).", "Our DFT code, r²SCAN single point with band energies (6 atoms, 288 k-points, bands at 208 k-points): 24 s on 4 vCPUs (AMD EPYC).", "Our DFT code, r²SCAN single point with density of states (6 atoms, 144 k-points, 1,152-point k-mesh for the density of states): 13 s on 4 vCPUs (AMD EPYC).", "Our DFT code, r²SCAN+SOC single point with density of states (6 atoms, 144 k-points, 1,152-point k-mesh for the density of states): 22 s on 16 vCPUs (AMD EPYC).", "Together these used 31 vCPU-minutes."]}}